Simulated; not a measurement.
{"formula": "Sc3Mg5", "space_group": "Im-3m", "property": "Bader charges", "method": {"name": "r²SCAN, with Bader's analysis of the density", "program": "our DFT code", "known_error": "In our tests on over 100 crystals, our DFT code's and VASP's mean charges of an element differed by 0.01 e in the median, and by about 0.3 e at most, in perchlorates, where our DFT code's match a calculation with all the electrons."}, "notes": ["Sites are numbered by element in the order of the structure's list, and are given only where an element's atoms differ by 0.05 e or more.", "A Bader charge is not an oxidation state: in a salt it's usually smaller, and in an alloy it also counts how the atoms share the space.", "Our own script averages the atoms' charges, and gives any maximum of the density on a bond between two like atoms of a non-metal or metalloid to those atoms.", "Electrons between the atoms, as in an electride, count as an atom's unless the density has a maximum there."], "structure": {"cell": {"a": 7.176}, "sites": [["Sc", "6b", 0, 0.5, 0.5], ["Mg", "2a", 0, 0, 0], ["Mg", "8c", 0.25, 0.25, 0.25]], "relaxed_in": "r²SCAN", "starting_structure": "a calculated one, made by putting other elements into a structure from the Materials Project or the Crystallography Open Database and relaxing it with the learned potential PET-OMat"}, "values": {"mean_charges_e": {"Sc": 0.82, "Mg": -0.49}, "charges_of_unlike_sites_e": {"Mg1": 0.78, "Mg2": -0.81}, "mean_basin_volumes_Å3": {"Sc": 19.1, "Mg": 25.5}}, "ground_state": {"method": "r²SCAN", "program": "our DFT code", "energy_above_hull_meV_per_atom": 1, "magnetic_order": "none"}, "notes_on_the_results": {"notes": ["The remaining notes are on the crystal's structure and ground state.", "The crystal's relaxation began in space group I4/mmm with 8 atoms in the primitive cell, and ended within 0.03 Å of the higher symmetry of space group Im-3m."]}, "run_times": {"this_property": ["Our DFT code, r²SCAN single point with Bader charges (8 atoms, 8×8×8 k-mesh): 23 s on 4 vCPUs (Intel Xeon)."]}}